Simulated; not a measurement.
{"formula": "Ca4Ag2AuIn", "space_group": "R-3m", "property": "optical response and colour of a metal", "method": {"name": "r²SCAN", "program": "dft", "known_error": "In our tests on 21 metals, its reflectance near 633 nm missed the measured one by 4 percentage points in the median, but by 19 to 28 in copper, TiN and AuAl₂, and in an earlier test by 38 in VN."}, "notes": ["The spectrum is that of independent particles, without local fields or spin–orbit coupling. The free electrons' damping isn't calculated, but taken as 0.1 eV. The transitions between bands are smeared by 0.1 eV, and their lifetimes, which would smooth peaks and dips, are left out.", "A reflectance is a flat surface's at normal incidence, and the colour is that of its mirror reflection in daylight. They and ε are means over polarisations. The film is free-standing and has that mean ε, and the sunlight is AM1.5G. The sphere is far smaller than the wavelength, and a value for a range is a mean over photon energy. The dip is the lowest clear local minimum from 390 to 750 nm, and its place is only rough.", "r²SCAN puts the filled d bands of Ag too high, so any transitions from them begin too low, in a true metal by some tenths of an eV.", "The lowest plasmon is taken as the first energy at which ε₁ rises through zero with an ε₂ under 2, or under 5 if that zero is sharp. The strongest peak of energy loss can lie far higher. Over 8 eV ε₁ often grazes zero, so the plasmon can be many eV wide, and another zero could have counted. Its energy hasn't been tested against measurement."], "values": {"unscreened_plasma_energy_of_free_electrons_eV": 3.58, "least_unscreened_plasma_energy_over_polarisations_eV": 3.47, "polarisation_of_plasmon_and_onset": "none, as they are those of the mean ε", "lowest_plasmon_eV": 10.56, "interband_onset_eV": null, "reflectance_percent": {"450 nm": 40, "550 nm": 43, "633 nm": 69, "650 nm": 72}, "permittivity_at_633_nm": {"ε1": -6.4, "ε2": 4.2}, "dip_in_reflectance": {"wavelength_nm": 520, "reflectance_percent": 33}, "interband_ε2": {"0.5 eV": 167, "0.75 eV": 79, "1 eV": 23, "1.25 eV": 9.1, "1.5 eV": 5.4, "2 eV": 3.9, "3 eV": 7.9, "5 eV": 4.4}, "plasmonic_quality_−ε1/ε2_at_633_nm": 1.5, "colour_CIELAB": {"L*": 75, "a*": 20, "b*": 10, "C*": 22}, "sunlight_absorbed_by_an_opaque_piece_percent": 30, "daylight_through_a_10_nm_film_percent": 61, "width_of_hyperbolic_range_eV": 0.0, "absorption_of_a_small_sphere_in_water_um2_per_um3": {"400 to 700 nm": 38, "700 to 1350 nm": 3.8}, "mean_interband_ε2_from_800_to_2500_nm": 48}, "structure": {"cell": {"a": 5.238, "c": 25.595}, "sites": [["Ca", "6c", 0, 0, 0.1199], ["Ca", "6c", 0, 0, 0.3712], ["Ag", "6c", 0, 0, 0.2441], ["Au", "3a", 0, 0, 0], ["In", "3b", 0, 0, 0.5]], "relaxed_in": "r²SCAN", "starting_structure": "a calculated one from the Alexandria database"}, "ground_state": {"method": "r²SCAN", "program": "dft", "energy_above_hull_meV_per_atom": 20, "magnetic_order": "none"}, "notes_on_the_results": {"notes": ["The free electrons' plasma energy is 3.58 eV (3.5 across c and 3.8 along c). The mean ε₁ first rises through zero at 0.31 eV, but with an ε₂ of 177 that is too damped to count as a plasmon. The lowest zero that is sharp, or has little loss, is the plasmon at 10.56 eV.", "Up to 8 eV, the mean ε₂ of the transitions between bands has local peaks of 169 at 0.5 eV, 7.9 at 2.9 eV, 4.6 at 4.8 eV and 3.8 at 7.6 eV. It is already over 1 at 0.3 eV, the lowest energy that is looked at, so no onset is given. A clear window, in which it stays under 1 just above the plasmon, is looked for only where the plasmon lies under 5 eV.", "At 633 nm, depending on the polarisation, it reflects 70% across c and 68% along c, a contrast of 2 points.", "Between 0.5 and 5 eV, a small sphere of it in water absorbs with its most prominent peak at 3.76 eV, where its cross-section for each volume is 91 μm² per μm³ and ε is −2.0 + 3.7i. The sphere's plasmon needs ε₁ near −3.5 and a small ε₂.", "From 5.49 eV to 5.93 eV, ε₁ is negative for one polarisation and positive for another, and that is the widest of several such stretches. But to count as hyperbolic it has to be larger in size than ε₂ in both, and no such range is 0.05 eV wide. Within that stretch it comes nearest at 5.61 eV, where ε is −0.30 + 3.1i across c and 0.31 + 3.1i along c."]}, "run_times": {"this_property": ["r²SCAN single point with independent-particle optics (8 atoms, 338 k-points, 169-point k-mesh for the optics, 133 bands, k·p interpolation between the k-points): 68 s on 4 vCPUs (AMD EPYC)."]}}